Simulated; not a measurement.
{"material": "amorphous SiO₂/largely crystalline HfO₂ with an oxide layer of 75% Sn and 25% Ga", "family": "dipole layers between amorphous silica and largely crystalline hafnia", "design": {"dopant": "Sn", "codopant": "Ga", "share": 25}, "added_cations_1e14_per_cm2": {"Ga": 1.81, "Sn": 5.44}, "method": "Learned potentials made this structure. NEP89 quenched the two films, and PET-MAD relaxed them, and then, with every mass set to 25 u, melted the middle of the stack at 5000 K, held it at 3200 K for 4.5 ps, cooled it to 1400 K in 9 ps and then to 100 K, and relaxed it. r²SCAN at 500 eV (PAW, Γ point, dipole correction) then relaxed it for up to 12 steps, towards 0.12 eV/Å. Atoms tagged 0 stayed where the potentials put them, and those tagged 2 moved as one body. The undoped stacks' and crystalline oxides' values were calculated beforehand in the DFT code, with the same PAW files. A threshold shift is the vacuum step of a blank, which is the same stack with a layer of HfO₂, less this stack's.", "check_against_measurements": "This method missed its check: for six elements, differences between mean shifts were 0.32 V off, where 0.25 was allowed and predicting no change gives 0.44. That supports a large change's direction, and not its size. The other quantities are unchecked. No measured shift was compared for Ga. No measured shift was compared for Sn.", "limits": "There is no silicon channel, gate metal or fixed charge, and the layer was put at the interface by hand. The potentials have no explicit long-range electrostatics. PET-MAD's energies favour large dipoles more than r²SCAN's do, so it probably exaggerates differences between layers. The slab's free faces can set its gap. The melt's height is fixed by an assumed volume for each oxide, which the added thickness mostly repeats.", "note": "This is one small glass. Its step scatters from glass to glass by 0.6 to 1.2 V, depending on the layer, so only the mean of many is a prediction. A state's shares are as the DFT code divides it among the atoms, and another division would give other shares.", "zero_of_the_shifts": "The blank only adds HfO₂ to HfO₂, which should shift nothing, yet its vacuum step lies 0.26 ± 0.05 V from that of the stack with no layer, for an unknown cause. So the zero of these shifts is unsure by about that much, and those from the blank were mostly more negative than the measured ones.", "threshold_shift_of_all_cells_V": {"mean": 0.114, "standard_error": 0.069, "cells": 120, "mean_from_the_stack_with_no_layer": 0.375}, "r2SCAN": {"vacuum_step_hafnia_less_silica_eV": -1.407, "slab_gap_eV": 3.232, "highest_filled_state_shares": {"Si": 0.02, "O": 0.6, "Hf": 0.0, "Sn": 0.37, "Ga": 0.0}, "lowest_empty_state_shares": {"Si": 0.01, "O": 0.59, "Hf": 0.09, "Sn": 0.27, "Ga": 0.03}, "threshold_shift_V": -0.012, "largest_force_left_eV_per_angstrom": 0.657, "dopants": {"Ga": {"effective_coordination_number": 3.87, "oxygen_bond_angstrom": 1.837, "share_of_its_oxygens_on_Si": 0.5, "share_of_its_oxygens_on_Hf": 0.62}, "Sn": {"effective_coordination_number": 5.02, "oxygen_bond_angstrom": 2.045, "share_of_its_oxygens_on_Si": 0.19, "share_of_its_oxygens_on_Hf": 0.85}}, "Si_O_Si_bridges": 42, "oxygens_on_one_Si": 12, "O_O_bonds": 1}, "structure_from_the_learned_potentials": {"cell_angstrom": [10.5, 10.5, 29.0], "elements": "Si O O Si Si Si Si O O Si Si O Si O O O O O O Si O O Si O O O O Si O Si O Si O O O O O O Si O O O Si O Si O Si Si O Si O Si Si O O Si O O O O O O O Si O Si O O O O O O O O O Hf Hf Hf O O O Hf O Hf O Hf O Hf Hf Hf O O O Hf O O Hf Hf O O Hf Hf O O O Hf O O Hf O O Hf O O O O O Hf Hf O O Hf O O Hf O O Hf Hf O O O O O O O O O O O Hf O O O Sn O O O O O O Ga Ga Sn O O Sn O O Sn O O Sn O O O Sn", "tags": "00011000001101010111011001100101111101110100111110001101111001001010101012121222221222212211211211212121112211121121212211221222211121121121112211111111111111111111111", "positions_angstrom": [[0.76, 0.581, 5.837], [4.452, 4.374, 8.003], [8.65, 3.185, 6.726], [3.944, 4.467, 14.148], [9.873, 5.413, 10.184], [4.683, 7.5, 6.537], [5.706, 1.906, 5.93], [0.191, 9.733, 6.544], [2.17, 0.05, 5.185], [8.631, 1.666, 6.137], [7.384, 8.81, 12.226], [4.828, 6.584, 9.967], [9.533, 9.768, 7.687], [10.275, 6.721, 18.283], [4.379, 6.017, 5.924], [4.302, 5.993, 14.799], [1.183, 1.844, 6.763], [2.866, 8.981, 12.963], [8.765, 5.53, 11.293], [6.249, 3.634, 12.046], [5.341, 3.475, 5.665], [5.441, 10.474, 9.723], [6.329, 6.412, 10.514], [3.704, 10.429, 7.44], [3.813, 7.754, 7.893], [4.752, 7.961, 16.567], [10.114, 6.98, 9.685], [9.352, 4.511, 7.33], [2.787, 3.875, 6.026], [2.241, 5.39, 10.764], [4.206, 8.718, 5.546], [9.889, 1.136, 14.015], [10.062, 9.64, 9.256], [5.017, 3.992, 13.056], [7.626, 3.486, 12.832], [4.633, 0.313, 12.376], [7.197, 1.58, 5.387], [7.035, 10.292, 11.665], [3.557, 3.466, 9.112], [6.465, 7.605, 11.61], [8.646, 0.603, 7.38], [3.344, 4.187, 10.567], [1.56, 3.396, 6.974], [2.054, 3.38, 8.519], [3.558, 7.316, 9.386], [2.499, 4.952, 20.049], [2.326, 8.19, 11.674], [3.207, 0.096, 13.104], [3.175, 8.578, 10.325], [7.62, 7.162, 7.685], [9.89, 1.242, 5.144], [4.726, 0.668, 8.47], [5.742, 0.635, 11.25], [2.122, 1.018, 12.406], [8.622, 8.436, 7.682], [10.013, 8.435, 10.43], [7.241, 6.762, 9.2], [3.921, 1.896, 9.273], [2.441, 4.528, 13.532], [9.582, 4.357, 8.926], [0.354, 4.46, 6.695], [0.827, 8.678, 11.342], [4.675, 0.869, 5.21], [4.265, 4.461, 6.379], [5.969, 2.237, 11.215], [3.661, 10.243, 5.815], [2.344, 6.241, 9.361], [8.454, 5.859, 7.101], [2.477, 6.575, 11.878], [5.608, 1.663, 7.547], [6.296, 4.864, 10.966], [6.298, 7.531, 6.798], [2.327, 3.296, 18.111], [6.629, 1.516, 23.854], [10.163, 8.542, 20.202], [5.191, 1.515, 22.328], [6.268, 6.997, 15.114], [10.446, 5.01, 22.324], [6.303, 10.264, 22.041], [9.074, 5.009, 23.792], [3.777, 6.77, 21.848], [10.441, 1.515, 22.325], [9.784, 1.107, 12.401], [5.188, 8.516, 22.334], [3.775, 10.268, 21.845], [7.776, 10.264, 23.426], [9.035, 3.255, 21.84], [3.977, 6.516, 19.703], [7.779, 6.763, 23.426], [7.78, 3.26, 23.424], [1.574, 5.408, 16.366], [7.739, 1.46, 19.881], [3.818, 8.52, 23.806], [0.913, 4.279, 14.744], [7.812, 5.103, 19.517], [9.029, 6.765, 21.841], [3.801, 10.353, 19.737], [8.963, 10.345, 19.518], [1.377, 8.515, 23.853], [10.254, 5.008, 20.208], [2.526, 6.765, 23.43], [8.856, 3.28, 19.615], [6.312, 3.263, 22.032], [10.211, 1.54, 20.117], [2.407, 1.536, 20.009], [3.65, 3.186, 19.689], [1.062, 3.263, 22.033], [6.635, 5.011, 23.854], [0.971, 8.478, 18.457], [1.826, 8.564, 16.494], [5.775, 0.944, 16.206], [2.528, 3.263, 23.427], [10.328, 3.331, 18.212], [2.353, 6.904, 18.45], [1.055, 6.765, 22.04], [4.704, 8.441, 20.215], [1.053, 10.266, 22.039], [8.908, 6.773, 19.733], [2.524, 10.266, 23.43], [9.07, 8.515, 23.796], [5.967, 6.724, 18.968], [3.806, 1.689, 16.381], [3.819, 1.515, 23.802], [3.784, 3.261, 21.844], [6.161, 4.816, 18.126], [6.304, 6.766, 22.042], [1.382, 5.012, 23.853], [10.44, 8.516, 22.326], [5.195, 5.012, 22.329], [7.488, 3.197, 18.032], [1.632, 1.383, 16.461], [5.662, 10.197, 18.725], [9.026, 10.266, 21.839], [5.06, 4.78, 20.186], [7.91, 8.518, 19.21], [6.63, 8.514, 23.856], [4.975, 1.611, 20.244], [3.399, 0.476, 17.88], [1.377, 1.518, 23.854], [4.944, 2.858, 17.961], [1.148, 5.0, 18.551], [0.104, 2.525, 14.488], [3.823, 5.014, 23.798], [9.069, 1.51, 23.799], [6.183, 8.44, 18.086], [6.764, 5.739, 16.519], [0.745, 4.806, 10.863], [7.107, 8.872, 13.859], [2.228, 9.147, 19.712], [7.262, 6.138, 13.773], [3.25, 0.318, 14.737], [1.585, 10.2, 15.636], [8.52, 5.055, 13.056], [7.389, 10.325, 15.605], [8.836, 8.55, 11.523], [7.238, 8.471, 16.35], [3.166, 6.719, 16.513], [8.023, 0.288, 17.578], [0.087, 10.327, 18.199], [1.113, 1.631, 18.434], [4.183, 5.437, 17.788], [3.818, 3.403, 15.351], [6.464, 1.473, 18.244], [8.363, 1.122, 14.599], [10.061, 5.301, 13.946], [0.132, 10.297, 14.59], [0.685, 1.435, 11.04]]}, "structure_after_r2SCAN": {"cell_angstrom": [10.5, 10.5, 29.0], "elements": "Si O O Si Si Si Si O O Si Si O Si O O O O O O Si O O Si O O O O Si O Si O Si O O O O O O Si O O O Si O Si O Si Si O Si O Si Si O O Si O O O O O O O Si O Si O O O O O O O O O Hf Hf Hf O O O Hf O Hf O Hf O Hf Hf Hf O O O Hf O O Hf Hf O O Hf Hf O O O Hf O O Hf O O Hf O O O O O Hf Hf O O Hf O O Hf O O Hf Hf O O O O O O O O O O O Hf O O O Sn O O O O O O Ga Ga Sn O O Sn O O Sn O O Sn O O O Sn", "tags": "00011000001101010111011001100101111101110100111110001101111001001010101012121222221222212211211211212121112211121121212211221222211121121121112211111111111111111111111", "positions_angstrom": [[0.76, 0.581, 5.837], [4.452, 4.374, 8.003], [8.65, 3.185, 6.726], [4.195, 3.972, 13.9], [9.988, 5.37, 10.141], [4.683, 7.5, 6.537], [5.706, 1.906, 5.93], [0.191, 9.733, 6.544], [2.17, 0.05, 5.185], [8.631, 1.666, 6.137], [7.581, 8.617, 12.146], [4.948, 6.47, 9.946], [9.533, 9.768, 7.687], [10.536, 5.927, 18.042], [4.379, 6.017, 5.924], [4.586, 5.417, 14.659], [1.183, 1.844, 6.763], [2.978, 8.816, 12.961], [8.934, 5.472, 11.301], [6.511, 3.363, 11.777], [5.341, 3.475, 5.665], [5.5, 10.324, 9.586], [6.451, 6.269, 10.482], [3.704, 10.429, 7.44], [3.813, 7.754, 7.893], [5.044, 7.255, 16.525], [10.26, 6.92, 9.63], [9.352, 4.511, 7.33], [2.787, 3.875, 6.026], [2.321, 5.305, 10.755], [4.206, 8.718, 5.546], [10.454, 0.581, 14.282], [10.096, 9.607, 9.247], [5.299, 3.586, 12.842], [7.884, 3.156, 12.544], [4.941, 0.024, 12.246], [7.197, 1.58, 5.387], [7.271, 10.048, 11.435], [3.573, 3.432, 9.084], [6.622, 7.384, 11.66], [8.646, 0.603, 7.38], [3.431, 4.126, 10.558], [1.56, 3.396, 6.974], [2.054, 3.38, 8.519], [3.692, 7.24, 9.377], [2.799, 4.131, 19.826], [2.426, 8.068, 11.636], [3.533, -0.11, 12.98], [3.379, 8.473, 10.386], [7.62, 7.162, 7.685], [9.89, 1.242, 5.144], [4.726, 0.668, 8.47], [5.974, 0.401, 11.061], [2.493, 0.929, 12.411], [8.622, 8.436, 7.682], [10.15, 8.369, 10.359], [7.341, 6.745, 9.212], [3.931, 1.86, 9.302], [2.691, 4.099, 13.329], [9.582, 4.357, 8.926], [0.354, 4.46, 6.695], [0.993, 8.677, 11.232], [4.675, 0.869, 5.21], [4.265, 4.461, 6.379], [6.197, 1.99, 10.949], [3.661, 10.243, 5.815], [2.446, 6.207, 9.394], [8.454, 5.859, 7.101], [2.496, 6.465, 11.916], [5.608, 1.663, 7.547], [6.473, 4.683, 10.815], [6.298, 7.531, 6.798], [2.639, 2.419, 17.821], [7.001, 0.707, 23.662], [10.526, 7.727, 19.967], [5.563, 0.706, 22.136], [6.551, 6.334, 15.106], [10.818, 4.201, 22.132], [6.675, 9.455, 21.849], [9.446, 4.2, 23.6], [4.149, 5.961, 21.657], [10.813, 0.705, 22.133], [10.251, 0.89, 12.715], [5.56, 7.707, 22.142], [4.147, 9.459, 21.654], [8.148, 9.454, 23.234], [9.407, 2.446, 21.649], [4.291, 5.74, 19.525], [8.151, 5.954, 23.234], [8.151, 2.451, 23.232], [1.888, 4.686, 16.25], [8.08, 0.686, 19.845], [4.189, 7.711, 23.614], [1.278, 3.647, 14.633], [8.127, 4.345, 19.376], [9.401, 5.956, 21.649], [4.078, 9.553, 19.586], [9.253, 9.549, 19.412], [1.749, 7.706, 23.661], [10.582, 4.247, 20.002], [2.898, 5.956, 23.238], [9.159, 2.534, 19.507], [6.684, 2.454, 21.841], [10.548, 0.747, 19.976], [2.789, 0.705, 19.713], [3.955, 2.446, 19.513], [1.434, 2.453, 21.841], [7.006, 4.202, 23.662], [1.198, 7.705, 18.164], [2.197, 7.66, 16.193], [6.169, 0.464, 16.049], [2.9, 2.454, 23.235], [10.623, 2.541, 18.076], [2.616, 6.15, 18.333], [1.427, 5.956, 21.848], [5.026, 7.682, 19.985], [1.425, 9.457, 21.848], [9.238, 5.991, 19.573], [2.896, 9.457, 23.238], [9.441, 7.706, 23.604], [6.27, 5.956, 18.794], [4.302, 1.249, 16.197], [4.191, 0.706, 23.61], [4.156, 2.452, 21.653], [6.494, 4.066, 17.984], [6.676, 5.957, 21.85], [1.754, 4.203, 23.661], [10.812, 7.706, 22.134], [5.567, 4.203, 22.137], [7.787, 2.414, 17.962], [2.47, 0.016, 16.818], [5.762, 9.483, 18.368], [9.397, 9.456, 21.647], [5.38, 3.991, 19.984], [8.172, 7.752, 19.142], [7.001, 7.705, 23.664], [5.34, 0.837, 19.993], [3.785, -0.468, 17.378], [1.748, 0.709, 23.663], [5.255, 2.166, 17.823], [1.442, 4.233, 18.345], [0.886, 1.733, 15.019], [4.195, 4.205, 23.606], [9.441, 0.7, 23.607], [6.477, 7.716, 17.992], [7.061, 4.957, 16.353], [0.837, 4.712, 10.805], [7.369, 8.727, 13.764], [2.507, 8.49, 19.294], [7.669, 5.818, 13.725], [3.676, -0.081, 14.623], [2.267, 9.239, 15.253], [8.798, 4.677, 12.915], [7.733, 9.75, 15.545], [9.053, 8.356, 11.533], [7.516, 7.829, 16.228], [3.5, 5.977, 16.396], [8.224, -0.495, 17.579], [0.293, 9.572, 17.996], [1.31, 0.869, 18.362], [4.465, 4.655, 17.628], [4.095, 2.825, 15.052], [6.744, 0.74, 18.286], [8.989, 0.569, 14.968], [10.269, 4.436, 13.9], [0.652, 9.641, 14.597], [0.926, 1.197, 11.151]]}, "run_times": ["melt and quench of 2 cells with the learned potential PET-MAD, 64 runs (167 atoms): 2,105 to 6,058 s each on 4 vCPUs (AMD EPYC, Intel Xeon).", "r²SCAN relaxation, 128 runs (167 atoms): 113 to 1,350 s each on 16 vCPUs (AMD EPYC, Intel Xeon).", "HSE06 single point, 4 runs (167 atoms): 551 to 1,048 s each on 16 vCPUs (Intel Xeon)."]}